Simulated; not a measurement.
{"formula": "NiAu5In4", "space_group": "C2/m", "property": "relaxed structure and formation energy", "method": {"name": "r²SCAN", "program": "dft", "known_error": "On alloys and other crystals with few anions or none in our tests, it missed measured formation enthalpies by 0.05 eV per atom and volumes by 1.5% on average. Its competing phases and elements may have used any of our builds. Put on one zero, their energies agreed within 0.13 meV per atom in nine of ten, but about one magnetic run in fifty ended in another state."}, "notes": ["A learned potential took the relaxation's first steps, and DFT finished it. No distortion of lower symmetry was looked for, except any that an order of spins or orbitals brings, so the crystal may be unstable against one.", "The values with spin–orbit coupling rest on a further run, with no atom moved. All the others leave it out.", "The hull is built from a list of measured and predicted phases of these elements, in the same method. Most of those were relaxed by a learned potential and then loosely by DFT, which in a few left the potential's cell as it was.", "In our tests the cohesive energies of 22 transition metals missed by 0.4 eV per atom on average, and a compound carries its elements' errors in proportion.", "The states at the Fermi level are averaged over about 0.1 eV.", "A label such as Au1 counts that element's sites, in the structure's order.", "The formation energy is relative to ferromagnetic fcc Ni, fcc Au and tetragonal In.", "Our list of phases has no other structure of this formula, so none was compared."], "structure": {"cell": {"a": 18.812, "b": 4.049, "c": 5.429, "beta": 99.03}, "sites": [["Ni", "2a", 0, 0, 0], ["Au", "2c", 0, 0, 0.5], ["Au", "4i", 0.2887, 0, 0.8843], ["Au", "4i", 0.3048, 0, 0.3913], ["In", "4i", 0.1267, 0, 0.2926], ["In", "4i", 0.4319, 0, 0.1742]], "relaxed_in": "r²SCAN", "before_relaxation": {"source": "a calculated one from the Alexandria database", "space_group": "C2/m", "cell": {"a": 18.817, "b": 4.15, "c": 5.522, "beta": 99.04}, "sites": [["Ni", "2a", 0, 0, 0], ["Au", "2c", 0, 0, 0.5], ["Au", "4i", 0.2873, 0, 0.8853], ["Au", "4i", 0.3044, 0, 0.3939], ["In", "4i", 0.1277, 0, 0.2902], ["In", "4i", 0.4324, 0, 0.1751]]}}, "values": {"formation_energy_eV_per_atom": -0.2, "energy_above_hull_meV_per_atom": 24, "cohesive_energy_eV_per_atom": 3.34, "band_gap_eV": 0.0, "states_at_fermi_level_per_eV_per_atom": 0.38, "unenhanced_sommerfeld_coefficient_mJ_per_K2_per_mol_of_atoms": 0.9, "density_g_per_cm3": 12.22, "volume_Å3_per_atom": 20.42, "magnetic_order": "none", "formation_energy_with_spin_orbit_eV_per_atom": -0.206, "band_gap_with_spin_orbit_eV": 0.0, "states_at_fermi_level_with_spin_orbit_per_eV_per_atom": 0.37, "dimensions_of_bonding": 3, "is_polar": false, "nearest_neighbours_Å": {"Ni–In": 2.65, "Ni–Au": 2.71, "Au–Au": 2.72}, "neighbours": {"Ni": "6 In at 2.65 Å and 2 Au at 2.71 Å", "Au1": "2 Ni at 2.71 Å and 6 In (2 at 2.79 and 4 at 2.86 Å)", "Au2": "6 Au at 2.72 to 2.93 Å and 3 In (2 at 2.83 and 1 at 2.90 Å)", "Au3": "6 Au at 2.72 to 3.24 Å and 4 In (3 at 2.83 and 1 at 3.31 Å)", "In1": "1 Ni at 2.65 Å, 6 Au (1 at 2.79, 4 at 2.83 and 1 at 3.31 Å) and 2 In at 3.30 Å", "In2": "2 Ni at 2.65 Å, 4 Au (1 at 2.83, 2 at 2.86 and 1 at 2.90 Å) and 2 In at 3.30 Å"}, "lowest_mixture_of_other_formulas": [{"formula": "AuIn", "space_group": "Cmcm", "share_of_atoms": 0.714, "formation_energy_eV_per_atom": -0.28, "structure_is_from": "our own calculations"}, {"formula": "Au10In3", "space_group": "P6_3/m", "share_of_atoms": 0.186, "formation_energy_eV_per_atom": -0.131, "structure_is_from": "the Materials Project"}, {"formula": "Ni", "share_of_atoms": 0.1}], "energy_above_that_mixture_meV_per_atom": 24}, "notes_on_the_results": {"notes": ["No lower state came from starting with parallel or opposed spins."]}, "run_times": {"relaxation_and_ground_state": ["The learned potential PET-OMat, first guess at the structure, which DFT may not use (10 atoms): 9 s on 4 vCPUs (AMD EPYC).", "r²SCAN single point, 5 runs (10 atoms): from 14 s (189 k-points, light settings) to 17 s (196 k-points, light settings) on 4 vCPUs (AMD EPYC), summing to 78 s.", "r²SCAN single point, 8 runs: from 9 s (10 atoms, 189 k-points, spin-polarised, light settings) to 38 s (20 atoms, 98 k-points, spin-polarised, light settings) on 16 vCPUs (AMD EPYC), summing to 2.6 min.", "r²SCAN relaxation, 2 runs (10 atoms): 13 s (200 k-points, 6 steps) and 27 s (480 k-points, 5 steps) on 16 vCPUs (AMD EPYC).", "r²SCAN single point with band energies (10 atoms, 225 k-points, bands at 311 k-points): 20 s on 16 vCPUs (AMD EPYC).", "r²SCAN single point with density of states (10 atoms, 120 k-points, 960-point k-mesh for the density of states): 17 s on 16 vCPUs (AMD EPYC).", "r²SCAN+SOC single point with density of states (10 atoms, 120 k-points, 960-point k-mesh for the density of states): 50 s on 16 vCPUs (AMD EPYC).", "Together these used 81 vCPU-minutes."]}}